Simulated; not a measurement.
{"formula": "UH2Cl2", "space_group": "R-3m", "property": "Bader charges", "method": {"name": "r²SCAN+rVV10, with Bader's analysis of the density", "program": "our DFT code", "known_error": "In our tests on over 100 crystals, our DFT code's and VASP's mean charges of an element differed by 0.01 e in the median, and by about 0.3 e at most, in perchlorates, where our DFT code's match a calculation with all the electrons."}, "notes": ["A Bader charge is not an oxidation state: in a salt it's usually smaller, and in an alloy it also counts how the atoms share the space.", "Our own script averages the atoms' charges, and gives any maximum of the density on a bond between two like atoms of a non-metal or metalloid to those atoms.", "The values leave out spin–orbit coupling.", "The remaining notes are on the crystal's structure and ground state.", "A partly filled 5f shell has several states in r²SCAN, and a calculation can end in one that is up to 0.1 eV per atom above the lowest, with another gap and another ranking of the magnetic orders.", "The ground state's moments on uranium are the spins alone, without the orbital moments that spin–orbit coupling brings. The real moments on uranium, and their order, may be quite different, or they may vanish.", "r²SCAN puts the filled 5f levels of uranium too high and the empty ones too low, so the real gap may be much wider than r²SCAN's, as it was by 1.5 to 2 eV in our tests of three dioxides.", "With spin–orbit coupling a gap in r²SCAN+rVV10 is usually too narrow, so it needn't be nearer the real one than the gap without.", "r²SCAN+rVV10 can choose the wrong magnetic order, or give one to a crystal that really has none."], "caution": "The crystal's structure or ground state is in some doubt; see the notes after the results.", "structure": {"cell": {"a": 3.652, "c": 20.955}, "sites": [["U", "3a", 0, 0, 0], ["H", "6c", 0, 0, 0.3558], ["Cl", "6c", 0, 0, 0.2376]], "relaxed_in": "r²SCAN+rVV10", "starting_structure": "a calculated one from the Alexandria database"}, "values": {"mean_charges_e": {"U": 2.16, "H": -0.48, "Cl": -0.6}, "mean_basin_volumes_Å3": {"U": 17.2, "H": 5.0, "Cl": 26.7}}, "ground_state": {"method": "r²SCAN+rVV10", "program": "our DFT code", "energy_above_hull_meV_per_atom": 94, "magnetic_order": "ferromagnetic", "kind_of_order_is_decided_in_this_method": false}, "notes_on_the_results": {"notes": ["The remaining notes are on the crystal's structure and ground state.", "The magnetic order is undecided, since the lowest states are too close to rank with confidence.", "A distortion to a lower symmetry strains the crystal by up to 1.3% and shifts atoms by up to 0.01 Å, which is averaged out in the structure that is given."]}, "run_times": {"this_property": ["Our DFT code, r²SCAN+rVV10 single point with Bader charges (5 atoms, 500 k-points, spin-polarised): 80 s on 4 vCPUs (Intel Xeon)."]}}